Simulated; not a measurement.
{"formula": "Y3RhPt2In3", "space_group": "P-62m", "property": "orbital make-up of the electronic states", "method": {"name": "r²SCAN, with Löwdin's projections of the states", "program": "our DFT code", "known_error": "In our tests on 61 crystals, our DFT code and VASP agreed within 0.05 eV on a centre and 1 point on a share nine times in ten, but another choice of orbitals often changes a share by 10 to 60% of itself, and typically moves a centre by 0.1 eV, or by 0.3 for an early metal's d and 0.7 for a metal's p."}, "notes": ["Our DFT code projects the states on free atoms' orbitals, made orthogonal by Löwdin's method, and our own script averages over energy, so counts and shares are approximate.", "A shell's centre is the mean energy of the middle 80% of its filled states, over all its element's atoms, and its marks are the means around their 10% and 90% points. Its count includes its share of the bonds, so a formally empty shell has one too.", "Energies are from the Fermi level, and states are counted down to −12 eV, or −17 for Y 4d, In 5s and In 5p. A shell may have gaps between its marks, so its centre is a mean and needn't be a level. Weight in a distant band can pull a mark far out, and the centre too.", "Densities of states are of both spins, and are converged to about 5%, except beside narrow peaks and in dips. Those at the Fermi level are averaged over about 0.1 eV, so beside a steep edge they take in its tail.", "The rest of the states lies in shells that aren't named, such as most elements' outer s, or in no orbital, as between the atoms. Most metals' empty p shells aren't projected on, so their neighbours' counts and shares take in part of that weight.", "The d shell of Y is wide enough to take in part of the neighbours' states, so its weight in the filled states and at the Fermi level can be too high.", "These states are calculated without spin–orbit coupling, which would split In 5p and Pt 5d."], "structure": {"cell": {"a": 7.611, "c": 3.856}, "sites": [["Y", "3f", 0.4072, 0, 0], ["Rh", "1a", 0, 0, 0], ["Pt", "2d", "1/3", "2/3", 0.5], ["In", "3g", 0.7459, 0, 0.5]], "relaxed_in": "r²SCAN", "starting_structure": "a calculated one from the Open Quantum Materials Database"}, "values": {"filled_shells": {"Y 4d": {"electrons_per_atom": 2.0, "centre_eV": -2.58, "lower_mark_eV": -5.7, "upper_mark_eV": -0.2}, "Rh 4d": {"electrons_per_atom": 8.5, "centre_eV": -2.24, "lower_mark_eV": -3.6, "upper_mark_eV": -1.0}, "Pt 5d": {"electrons_per_atom": 9.0, "centre_eV": -3.4, "lower_mark_eV": -4.2, "upper_mark_eV": -2.4}, "In 5s": {"electrons_per_atom": 1.1, "centre_eV": -5.99, "lower_mark_eV": -7.8, "upper_mark_eV": -2.0}, "In 5p": {"electrons_per_atom": 2.2, "centre_eV": -2.67, "lower_mark_eV": -5.7, "upper_mark_eV": -0.4}}, "states_at_the_fermi_level_per_eV_per_atom": 0.8, "mean_states_per_eV_per_atom_in_ranges_from_the_fermi_level": {"−1.5 to 0 eV": 0.53, "−0.3 to 0 eV": 0.68, "0 to 0.3 eV": 0.71, "0 to 1.5 eV": 0.42}, "shares_at_the_fermi_level_percent": {"Y 4d": 43, "In 5p": 31, "Rh 4d": 8, "Pt 5d": 6, "In 5s": 1, "the rest": 11}, "states_at_the_fermi_level_per_eV_per_atom_of_its_element": {"Y 4d": 1.04, "Rh 4d": 0.58, "Pt 5d": 0.2, "In 5s": 0.028, "In 5p": 0.76}}, "ground_state": {"method": "r²SCAN", "program": "our DFT code", "energy_above_hull_meV_per_atom": 0, "magnetic_order": "none"}, "notes_on_the_results": {"notes": ["Within 1.5 eV of the Fermi level the density of states, per eV and atom and averaged over about 0.1 eV, is highest (0.87) at +0.05 eV. It stays above half of that from −1.33 to +0.47 eV. Within 1.5 eV of the Fermi level it is lowest (0.25) at +1.10 eV."]}, "run_times": {"this_property": ["Our DFT code, r²SCAN single point with density of states (9 atoms, 324 k-points, 1,700-point k-mesh for the density of states): 26 s on 16 vCPUs (AMD EPYC)."]}}